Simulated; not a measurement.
{"formula": "Sr3CuGe2", "space_group": "Pnma", "property": "Bader charges", "method": {"name": "r²SCAN, with Bader's analysis of the density", "program": "our DFT code", "known_error": "In our tests on over 100 crystals, our DFT code's and VASP's mean charges of an element differed by 0.01 e in the median, and by about 0.3 e at most, in perchlorates, where our DFT code's match a calculation with all the electrons."}, "notes": ["Sites are numbered by element in the order of the structure's list, and are given only where an element's atoms differ by 0.05 e or more.", "A Bader charge is not an oxidation state: in a salt it's usually smaller, and in an alloy it also counts how the atoms share the space.", "Our own script averages the atoms' charges, and gives any maximum of the density on a bond between two like atoms of a non-metal or metalloid to those atoms.", "Electrons between the atoms, as in an electride, count as an atom's unless the density has a maximum there."], "structure": {"cell": {"a": 12.519, "b": 4.317, "c": 12.893}, "sites": [["Sr", "4c", 0.0599, 0.25, 0.1254], ["Sr", "4c", 0.2051, 0.25, 0.8021], ["Sr", "4c", 0.3846, 0.25, 0.0548], ["Cu", "4c", 0.1308, 0.25, 0.3705], ["Ge", "4c", 0.2982, 0.25, 0.4824], ["Ge", "4c", 0.4631, 0.25, 0.8162]], "relaxed_in": "r²SCAN", "starting_structure": "a calculated one from the Alexandria database"}, "values": {"mean_charges_e": {"Sr": 1.31, "Cu": -0.52, "Ge": -1.71}, "charges_of_unlike_sites_e": {"Ge1": -1.81, "Ge2": -1.6}, "mean_basin_volumes_Å3": {"Sr": 22.6, "Cu": 21.8, "Ge": 42.3}}, "ground_state": {"method": "r²SCAN", "program": "our DFT code", "energy_above_hull_meV_per_atom": 46, "magnetic_order": "none"}, "run_times": {"this_property": ["Our DFT code, r²SCAN single point with Bader charges (24 atoms, 126 k-points): 62 s on 16 vCPUs (Intel Xeon)."]}}